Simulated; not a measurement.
{"formula": "ZnRhF6", "space_group": "R-3", "property": "band gap and magnetic moments under pressure", "method": {"name": "r²SCAN, from cells of slightly less and more volume with the shape and atoms relaxed, at 0 K", "program": "dft", "known_error": "In our tests of r²SCAN on nine mostly stiff crystals without moments, the gap's dE/d ln V was on average 1.0 eV from the measured one and its dE/dP 7 meV per GPa, though a soft crystal's error per GPa can be many times that, and those tests say nothing of a magnet's slopes."}, "notes": ["The remaining notes are on the crystal's structure and ground state.", "r²SCAN can choose the wrong magnetic order, or give one to a crystal that really has none."], "caution": "Some of these results are doubtful; see the notes after them.", "values": {"gap_slope_with_pressure_meV_per_GPa": -21.1, "gap_slope_with_log_volume_eV": 0.71, "least_direct_gap_slope_with_log_volume_eV": 1.02, "log_moment_slope_with_log_volume": 0.04, "hydrostatic_bulk_modulus_GPa": 33.7}, "structure": {"cell": {"a": 4.979, "c": 13.661}, "sites": [["Zn", "3a", 0, 0, 0], ["Rh", "3b", 0, 0, 0.5], ["F", "18f", 0.0118, 0.3629, 0.2486]], "relaxed_in": "r²SCAN", "starting_structure": "a calculated one from the Materials Project"}, "ground_state": {"method": "r²SCAN", "program": "dft", "energy_above_hull_meV_per_atom": 0, "band_gap_eV": 0.35, "magnetic_order": "ferromagnetic", "kind_of_order_is_decided_in_this_method": false}, "notes_on_the_results": {"notes": ["With 1% less and more volume (steps of 0.01 in ln V), and the shape and atoms relaxed, in the same magnetic order, the pressure changes by +0.34 and −0.33 GPa, which is a bulk modulus of 33.7 GPa. Each 1% of volume changes a by 0.51% and c by −0.02%.", "The r²SCAN gap changes by −7 meV when squeezed and by +7 meV when stretched, so dE/d ln V is 0.71 eV and dE/dP is −21.1 meV per GPa.", "The least direct gap changes by −10 meV when squeezed and by +10 meV when stretched, so its dE/d ln V is 1.02 eV and its dE/dP is −30.3 meV per GPa.", "The integral of the spin density's size, which is 0.14 μB per atom, changes by −0.04% when squeezed and by +0.04% when stretched, so d ln m/d ln V is 0.04. The net moment doesn't change.", "A slope of under 1 eV in the volume is within the method's error, so even its sign is unsure.", "The remaining notes are on the crystal's structure and ground state.", "The magnetic order is undecided, since the lowest states are too close to rank with confidence.", "The gap depends on the order: in r²SCAN and on the same k-points, another state, with opposed spins and no net moment, has a gap that is 0.06 eV wider.", "Without a U, the gap in r²SCAN of a compound with moments on an open d shell can be several times too narrow.", "The ground state leaves out spin–orbit coupling, which is strong on Rh, and can change or remove the moments, and with them the order and any gap."]}, "run_times": {"this_property": ["r²SCAN relaxation in a fixed cell, 5 runs (8 atoms, 432 k-points, spin-polarised): from 15 s (1 step) to 60 s (4 steps) on 16 vCPUs (AMD EPYC), summing to 2.5 min.", "r²SCAN single point with band energies, 3 runs (8 atoms, 432 k-points, bands at 42 k-points, spin-polarised): 8 to 12 s each on 16 vCPUs (AMD EPYC), summing to 30 s.", "Together these used 48 vCPU-minutes."]}}